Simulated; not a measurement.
{"formula": "RhGa2", "space_group": "Cmcm", "property": "relaxed structure and formation energy", "method": {"name": "r²SCAN", "program": "dft", "known_error": "On alloys and other crystals with few anions or none in our tests, it missed measured formation enthalpies by 0.05 eV per atom and volumes by 1.5% on average. Its competing phases and elements may have used any of our builds. Put on one zero, their energies agreed within 0.13 meV per atom in nine of ten, but about one magnetic run in fifty ended in another state."}, "notes": ["A learned potential took the relaxation's first steps, and DFT finished it. No distortion of lower symmetry was looked for, except any that an order of spins or orbitals brings, so the crystal may be unstable against one.", "The hull is built from a list of measured and predicted phases of these elements, in the same method. Most of those were relaxed by a learned potential and then loosely by DFT, which in a few left the potential's cell as it was.", "In our tests the cohesive energies of 22 transition metals missed by 0.4 eV per atom on average, and a compound carries its elements' errors in proportion.", "The states at the Fermi level are averaged over about 0.1 eV.", "A label such as Rh1 counts that element's sites, in the structure's order.", "The formation energy is relative to fcc Rh and α-Ga."], "values": {"formation_energy_eV_per_atom": -0.564, "energy_above_hull_meV_per_atom": 13, "cohesive_energy_eV_per_atom": 4.27, "band_gap_eV": 0.0, "states_at_fermi_level_per_eV_per_atom": 0.31, "unenhanced_sommerfeld_coefficient_mJ_per_K2_per_mol_of_atoms": 0.73, "density_g_per_cm3": 8.86, "volume_Å3_per_atom": 15.14, "magnetic_order": "none", "dimensions_of_bonding": 3, "is_polar": false, "nearest_neighbours_Å": {"Rh–Ga": 2.46}, "neighbours": {"Rh1": "9 Ga at 2.46 to 2.73 Å", "Rh2": "9 Ga at 2.52 to 2.73 Å and 1 Rh at 2.80 Å", "Ga1": "6 Rh (2 at 2.48 and 4 at 2.65 Å) and 5 Ga (1 at 2.53, 2 at 3.07 and 2 at 3.21 Å)", "Ga2": "5 Rh (1 at 2.46 and 4 at 2.68 Å) and 5 Ga (1 at 2.53 and 4 at 2.78 Å)", "Ga3": "4 Rh (2 at 2.52, 1 at 2.54 and 1 at 2.61 Å) and 5 Ga (2 at 2.65, 2 at 2.68 and 1 at 3.07 Å)", "Ga4": "4 Rh (1 at 2.60 and 3 at 2.73 Å) and 7 Ga (5 at 2.65 to 2.78 and 2 at 3.20 to 3.21 Å)"}, "lowest_mixture_of_other_formulas": [{"formula": "Rh3Ga5", "space_group": "P-1", "share_of_atoms": 0.667, "formation_energy_eV_per_atom": -0.633, "structure_is_from": "the Materials Project"}, {"formula": "RhGa3", "space_group": "Cmcm", "share_of_atoms": 0.333, "formation_energy_eV_per_atom": -0.449}], "energy_above_that_mixture_meV_per_atom": 7}, "structure": {"cell": {"a": 3.76, "b": 13.197, "c": 10.981}, "sites": [["Rh", "4c", 0, 0.145, 0.25], ["Rh", "8f", 0, 0.3599, 0.1224], ["Ga", "4c", 0, 0.7671, 0.25], ["Ga", "4c", 0, 0.9586, 0.25], ["Ga", "8f", 0, 0.1804, 0.0227], ["Ga", "8f", 0, 0.4437, 0.6044]], "relaxed_in": "r²SCAN", "before_relaxation": {"source": "a guess, made by putting other elements into another crystal's structure, and relaxing or resizing it with learned potentials", "space_group": "Cmcm", "cell": {"a": 3.739, "b": 13.217, "c": 10.994}, "sites": [["Rh", "4c", 0, 0.1449, 0.25], ["Rh", "8f", 0, 0.3606, 0.1217], ["Ga", "4c", 0, 0.7673, 0.25], ["Ga", "4c", 0, 0.9585, 0.25], ["Ga", "8f", 0, 0.1808, 0.0237], ["Ga", "8f", 0, 0.4442, 0.6035]]}}, "notes_on_the_results": {"notes": ["The crystal lies 13 meV per atom above another structure of this formula, one from OQMD in space group Pnma. That structure has a formation energy of −0.578 eV per atom and 14.9 Å³ per atom, and is listed with 12 atoms in its primitive cell. On its own mesh of k-points, that structure's gap is zero in r²SCAN.", "The relaxed crystal is itself among the listed phases, one built by analogy with a form of IrGa₂.", "No lower state came from starting with parallel spins."]}, "run_times": {"relaxation_and_ground_state": ["The learned potential PET-MAD, first guess at the structure, which DFT may not use (18 atoms): 19 s on 4 vCPUs (AMD EPYC).", "r²SCAN single point, 2 runs (18 atoms): 23 s (144 k-points, light settings) and 41 s (48 k-points, spin-polarised) on 4 vCPUs (Intel Xeon).", "r²SCAN single point, 3 runs (18 atoms): from 17 s (144 k-points, spin-polarised, light settings) to 22 s (432 k-points) on 16 vCPUs (Intel Xeon), summing to 58 s.", "r²SCAN relaxation (18 atoms, 180 k-points, 5 steps): 24 s on 16 vCPUs (Intel Xeon).", "r²SCAN single point with band energies (18 atoms, 180 k-points, bands at 160 k-points): 41 s on 16 vCPUs (Intel Xeon).", "Together these used 38 vCPU-minutes."]}}